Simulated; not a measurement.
{"formula": "DyRuAsO", "space_group": "P4/nmm", "property": "Mössbauer parameters", "of": {"nucleus": "99Ru"}, "method": {"name": "r²SCAN", "program": "our DFT code", "known_error": "In our tests its isomer shifts missed 11 measured ones by 0.06 mm/s on average, of a range of 1.9."}, "notes": ["The parameters are for atoms at rest. Velocities are for the γ ray of 89.4 keV. The coupling is eQVzz, for the excited level's tabulated quadrupole moment Q of +231 mb (Stone, IAEA, INDC(NDS)-0833, 2021).", "The isomer shift is against Ru metal, from the density at the nucleus by a straight line that is fitted to the measured shifts of 11 sites. Four of those are complex ions, which we calculated in salts of our own choice. We haven't compared this nucleus's calculated couplings with measured ones. Any hyperfine field from the 4f moments of Dy is left out.", "The remaining notes are on the crystal's structure and ground state.", "Dy is calculated as trivalent, with its 4f electrons held in the core, so their moment and levels are left out. Its PAW file is pslibrary's, regenerated with an added f projector that was set by agreement with VASP."], "structure": {"origin_choice": 2, "cell": {"a": 4.015, "c": 8.054}, "sites": [["Dy", "2c", 0.25, 0.25, 0.3708], ["Ru", "2a", 0.75, 0.25, 0], ["As", "2c", 0.25, 0.25, 0.8343], ["O", "2b", 0.75, 0.25, 0.5]], "relaxed_in": "r²SCAN", "starting_structure": "a measured one from the Crystallography Open Database"}, "values": {"sites": {"Ru": {"isomer_shift_mm_per_s": -0.47, "quadrupole_coupling_mm_per_s": 0.38, "Vzz_1e21_V_per_m2": 4.9, "asymmetry": 0, "Vzz_axis": "along c"}}}, "ground_state": {"method": "r²SCAN", "program": "our DFT code", "energy_above_hull_meV_per_atom": 0, "magnetic_order_without_4f_moments": "none"}, "notes_on_the_results": {"notes": ["By Löwdin's projections, Ru's d orbitals hold 7.52 electrons, and dxy + dx²−y² − (dxz + dyz)/2 − dz² is −0.22, with z along the axis of Vzz. These counts move charge from anions to cations, so they compare only between sites with like neighbours, and to about 0.03 electron. A positive imbalance makes Vzz more positive, but uneven p orbitals, which aren't counted, often outweigh it.", "The remaining notes are on the crystal's structure and ground state.", "The crystal's relaxation began in space group Pmmn with 8 atoms in the primitive cell, and ended within 0.03 Å of the higher symmetry of space group P4/nmm."]}, "run_times": {"this_property": ["Our DFT code, r²SCAN single point with electric field gradients (8 atoms, 2,800 k-points): 14 s on 16 vCPUs (AMD EPYC).", "Our DFT code, r²SCAN single point with electric field gradients (8 atoms, 1,440 k-points): 25 s on 4 vCPUs (AMD EPYC).", "Our DFT code, r²SCAN single point (8 atoms, 648 k-points): 15 s on 4 vCPUs (AMD EPYC).", "Together these used 6.4 vCPU-minutes."]}}